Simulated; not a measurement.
{"formula": "CaAuScSe3", "space_group": "P2_1/m", "property": "relaxed structure and formation energy", "method": {"name": "r²SCAN", "program": "dft", "known_error": "On compounds other than oxides and halides in our tests, it missed measured formation enthalpies by 0.06 eV per atom and volumes by 1.6% on average. Its competing phases and elements may have used any of our builds. Put on one zero, their energies agreed within 0.13 meV per atom in nine of ten, but about one magnetic run in fifty ended in another state."}, "notes": ["DFT took every step of the relaxation. No distortion of lower symmetry was looked for, except any that an order of spins or orbitals brings, so the crystal may be unstable against one.", "The values with spin–orbit coupling rest on a further run, with no atom moved. All the others leave it out.", "The hull is built from a list of measured and predicted phases of these elements, in the same method. Most of those were relaxed by a learned potential and then loosely by DFT, which in a few left the potential's cell as it was.", "In our tests the cohesive energies of 22 transition metals missed by 0.4 eV per atom on average, and a compound carries its elements' errors in proportion.", "A label such as Se1 counts that element's sites, in the structure's order.", "Our list of phases has no other structure of this formula, so none was compared."], "caution": "Some of these results are doubtful; see the notes after them.", "structure": {"cell": {"a": 7.715, "b": 3.94, "c": 9.341, "beta": 105.38}, "sites": [["Ca", "2e", 0.2281, 0.25, 0.2703], ["Au", "2e", 0.1217, 0.25, 0.5788], ["Sc", "2e", 0.681, 0.25, 0.1708], ["Se", "2e", 0.0761, 0.25, 0.8459], ["Se", "2e", 0.5756, 0.25, 0.8668], ["Se", "2e", 0.6777, 0.25, 0.4679]], "relaxed_in": "r²SCAN", "before_relaxation": {"source": "a calculated one from the Open Quantum Materials Database", "space_group": "P2_1/m", "cell": {"a": 7.647, "b": 3.938, "c": 9.392, "beta": 104.76}, "sites": [["Ca", "2e", 0.2264, 0.25, 0.2744], ["Au", "2e", 0.119, 0.25, 0.5859], ["Sc", "2e", 0.6803, 0.25, 0.1692], ["Se", "2e", 0.0742, 0.25, 0.8521], ["Se", "2e", 0.5778, 0.25, 0.8668], ["Se", "2e", 0.6745, 0.25, 0.4673]]}}, "values": {"formation_energy_eV_per_atom": -1.534, "energy_above_hull_meV_per_atom": 84, "cohesive_energy_eV_per_atom": 4.39, "band_gap_eV": 0.0, "states_at_fermi_level_per_eV_per_atom": 0.03, "unenhanced_sommerfeld_coefficient_mJ_per_K2_per_mol_of_atoms": 0.07, "density_g_per_cm3": 6.3, "volume_Å3_per_atom": 22.81, "magnetic_order": "none", "formation_energy_with_spin_orbit_eV_per_atom": -1.533, "band_gap_with_spin_orbit_eV": 0.0, "states_at_fermi_level_with_spin_orbit_per_eV_per_atom": 0.03, "dimensions_of_bonding": 3, "is_polar": false, "nearest_neighbours_Å": {"Au–Se": 2.61, "Sc–Se": 2.74, "Ca–Se": 2.97}, "neighbours": {"Ca": "8 Se (6 at 2.97 to 3.07 and 2 at 3.47 to 3.82 Å) and 1 Au at 3.20 Å", "Au": "4 Se (3 at 2.61 and 1 at 3.31 Å), 2 Au at 2.85 Å, 2 Sc at 3.13 Å and 1 Ca at 3.20 Å [1 more Se at 3.81 Å]", "Sc": "6 Se (1 at 2.74, 4 at 2.75 and 1 at 2.78 Å) and 2 Au at 3.13 Å [ScSe₆ octahedron, angles 82 to 104°]", "Se1": "1 Au at 2.61 Å, 2 Sc at 2.75 Å and 3 Ca (2 at 3.04 and 1 at 3.82 Å)", "Se2": "3 Sc (1 at 2.74 and 2 at 2.75 Å) and 2 Ca at 2.97 Å", "Se3": "3 Au (2 at 2.61 and 1 at 3.31 Å), 1 Sc at 2.78 Å and 3 Ca (2 at 3.07 and 1 at 3.47 Å)"}, "shortest_distances_of_other_pairs_Å": {"Ca–Sc": 3.85, "Ca–Ca": 3.94, "Sc–Sc": 3.94}, "lowest_mixture_of_other_formulas": [{"formula": "Sc2Se3", "space_group": "Fddd", "share_of_atoms": 0.417, "formation_energy_eV_per_atom": -1.97, "structure_is_from": "the Materials Project"}, {"formula": "CaSe", "space_group": "Fm-3m", "share_of_atoms": 0.333, "formation_energy_eV_per_atom": -2.324, "structure_is_from": "the Materials Project"}, {"formula": "AuSe", "space_group": "C2/m", "share_of_atoms": 0.167, "formation_energy_eV_per_atom": -0.132, "structure_is_from": "the Materials Project"}, {"formula": "Au", "share_of_atoms": 0.083}], "energy_above_that_mixture_meV_per_atom": 84}, "notes_on_the_results": {"notes": ["The states at the Fermi level are averaged over about 0.1 eV. Its bands overlap so little that this average may be what gives it most of them, so they and the Sommerfeld coefficient are only rough.", "Through its 8 Se, Ca shares faces with 2 Ca and 1 Sc, edges with 4 Ca, 3 Au and 3 Sc, and corners with 6 Au and 6 Sc. Through its 4 Se, Au shares edges with 3 Ca, 2 Au and 2 Sc, and corners with 6 Ca, 2 Au (Au–Se–Au 98°) and 1 Sc. Through its 6 Se, Sc shares a face with 1 Ca, edges with 3 Ca, 2 Au and 4 Sc, and corners with 6 Ca and 1 Au.", "Started from a learned potential's guess instead, DFT relaxes the crystal into another form, which isn't clearly lower.", "The formation energy is relative to fcc Ca, fcc Au, hcp Sc (ferromagnetic in r²SCAN, unlike the real metal; the moments lower that metal by about 40 meV per Sc atom) and trigonal Se.", "No lower state came from starting with parallel spins.", "Any gap is under 0.05 eV, as the valence and conduction bands touch or nearly do.", "With spin–orbit coupling any gap is at most 0.03 eV.", "Its bands, in r²SCAN, touch or overlap only slightly, and that functional can close a real gap."]}, "run_times": {"relaxation_and_ground_state": ["The learned potential PET-MAD, first guess at the structure, which DFT may not use (12 atoms): 27 s on 4 vCPUs (AMD EPYC).", "r²SCAN single point, 6 runs (12 atoms): from 18 s (120 k-points, light settings) to 25 s (144 k-points) on 4 vCPUs (AMD EPYC), summing to 2.2 min.", "r²SCAN single point, 6 runs (12 atoms): from 9 s (120 k-points, spin-polarised, light settings) to 20 s (320 k-points) on 16 vCPUs (AMD EPYC), summing to 76 s.", "r²SCAN relaxation, 4 runs (12 atoms): from 10 s (60 k-points, 3 steps) to 27 s (72 k-points, 11 steps) on 16 vCPUs (AMD EPYC), summing to 77 s.", "r²SCAN relaxation (12 atoms, 36 k-points, 5 steps): 21 s on 4 vCPUs (AMD EPYC).", "r²SCAN single point with band energies, 3 runs (12 atoms, 168 k-points): from 9 s (bands at 10 k-points) to 17 s (bands at 252 k-points) on 16 vCPUs (AMD EPYC), summing to 37 s.", "r²SCAN single point with density of states (12 atoms, 72 k-points, 576-point k-mesh for the density of states): 16 s on 16 vCPUs (AMD EPYC).", "r²SCAN+SOC single point with density of states (12 atoms, 72 k-points, 576-point k-mesh for the density of states): 3.8 min on 16 vCPUs (AMD EPYC).", "r²SCAN+SOC single point with band energies (12 atoms, 72 k-points, bands at 16 k-points): 26 s on 16 vCPUs (AMD EPYC).", "Together these used 2.3 vCPU-hours."]}}